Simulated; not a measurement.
{"what": "the Zr 3d and O 1s XPS lines at a defect", "defect": "a vacancy of O", "place": "2.7 Å into the amorphous ZrO₂ from interface 1, amorphous ZrO₂ under amorphous SiO₂", "stack": "amorphous ZrO₂ on amorphous SiO₂", "series": ["XPS lines: the vacancy at site 80 in a stack of amorphous HfO₂ on amorphous SiO₂, and in stacks of the same bonding, by the share of Zr among Hf and Zr"], "model": "The clean cell has 225 atoms and is 11.0 × 11.0 Å in the plane. It repeats 12 Å of amorphous ZrO₂ and 12 Å of amorphous SiO₂, with no vacuum. The periodic stack has 12 Å of amorphous ZrO₂ and 12 Å of amorphous SiO₂, with two abrupt interfaces and no hydrogen. Both glasses were melted and quenched together, with walls to keep their cations from mixing, on the learned potential NEP89, and then annealed on the learned potential PET-MAD, while a restraint kept the layers from polarising along the normal. This one was chosen from 12 that r²SCAN relaxed, by their energies, gaps, built-in fields and odd coordinations. It was made with Hf, of which Zr then replaced all. r²SCAN aged it by keeping whichever of 483 local disturbances lowered it, and relaxed its atoms and its period at a fixed area. It is one model of many possible local structures.", "method": "XPS binding energies by ΔSCF in VASP 6.6.1, with plane waves to 420 eV and PAW potentials, in the screened hybrid HSE06, the meta-GGA r²SCAN and the GGA PBEsol, each self-consistent. A binding energy is the total energy with one core electron taken from one atom, less the ground state's, with the atoms held. The valence electrons relax about the hole. The hole is spherical and has no spin, and the other core electrons are frozen, so there are no multiplets, spin–orbit splittings, satellites or widths. The structures were relaxed beforehand in our DFT code's HSE06. The runs have the one k-point (¼, ¼, ¼). The electron leaves the cell, and the hole's periodic images are removed by this study's own solution of Komsa and Pasquarello's model, with the layers' calculated optical permittivities. That leaves a lone hole at its nearest interface, with the thick layer on each side going on for ever, and with any layer of under 8.5 Å between them as it is. No layer has free carriers. The defect has the lowest form that a search found near its site, from starts that were built by rule or proposed by learned potentials. It's named as it was built, and its bonds show what it became. Only a few of the added and near atoms have a hole. Most near ones were picked for a bond to an added atom or for the largest change of their potential in our DFT code, so they aren't typical. Each charge has the spin that a search for lower electronic states found in our DFT code, and keeps it with the hole. Of the charges that stayed at the defect, those given are up to three that HSE06 has lowest as the Fermi level crosses the gap of amorphous ZrO₂, with the one at its top, and the neutral one of a bare O vacancy. None under −4 was tried, and those over +4 only for some impurities and added protons. The defect's own images are removed by that model too, with static permittivities, and its cell is lined up with the clean stack at the far atoms. The PAW files are O, Si_GW and Zr_sv. VASP's warning from BRMIX comes once, as a charged cell's run starts from neutral atoms' densities, and is harmless there. Where mixing didn't settle, a run went on by direct minimisation, and any error from FEXCP is that first try's.", "known_errors": "Against measurements, this study's HSE06 values (r²SCAN's at metals) were off on average by 0.32 eV (28.4%) in 55 shifts of atoms at interfaces or defects (with the right sign in 50 of the 51 of 0.3 eV or more), 0.33 eV (12.1%) in 16 shifts between layers (with the right sign in 16 of the 16 of 0.3 eV or more) and 0.42 eV (42% of a typical shift of 1 eV) in 38 lines counted from another element's or from a metal's Fermi level. Our marks are 25% with nine right signs in ten for each of the first two groups, and 0.5 eV for the third. By those, the first misses. Without GeO₂'s values, whose miss led us to change Ge's PAW file, the first group was 0.29 eV (26.6%) off, and the first misses. 49 more measured values have no calculated one. A measured peak's assignment to a bonding is itself often inferred, and some were measured on another shell, as Ga's and Ge's 3d. Of the shifts in the first two groups, O's 12 were 0.50 eV (32.1%) off. As a test of the frozen core, HSE06's shifts between gas molecules were set against all-electron ΔSCF in PySCF: Zr 3d was, in one shift, 0.09 eV (4%) too large; O 1s was, on average over 15 shifts, 0.02 eV (1%) off. In r²SCAN, a cell of twice the area moved six shifts in three clean stacks by up to 0.04 eV (4% of a shift of 1 eV), and a 4 × 4 mesh of k-points by up to 0.01. A shift between two layers includes this model's interface dipole. Its error can only be judged from the band offsets, which have the functional's own error too. Over this study's defects the size checks average 0.02, 0.03 and 0.07 eV at charges 0, ±1 and ±2 (about 9, 3 and 6% of the initial-state changes), though far-reaching forms have none. At ±3 and ±4, where few have one, the correction for the defect's images averages 0.4 eV (25%). No higher charge has one, so those are the least sure. ", "notes": ["With the defect in charge +2, O222 lies 1.3 Å from its own site in the clean stack; 15 bonds beyond the defect's own atoms have formed or broken, so the changes include a rearrangement of the stack.", "With the defect in charge +1, Zr24 lies 1.5 Å from its own site in the clean stack; O222 lies 1.4 Å from its own site in the clean stack; 12 bonds beyond the defect's own atoms have formed or broken, so the changes include a rearrangement of the stack.", "With the defect in charge 0, Zr24 lies 1.6 Å from its own site in the clean stack; O222 lies 1.4 Å from its own site in the clean stack; 12 bonds beyond the defect's own atoms have formed or broken, so the changes include a rearrangement of the stack.", "An unpaired electron splits the lines of the atoms that it lies on, and the values are of the mean."], "conventions": "A shift is positive where the binding energy is higher, and counts from a layer's mean line in the clean stack: Zr 3d and O 1s from that of the amorphous ZrO₂. A mean line is that of the layer's regular inner atoms, with their mean initial state and the mean screening of up to three of them. A shift's initial-state part is that of the core's Kohn–Sham level in the ground state, and its final-state part is the rest, which comes from how the hole is screened. Each binding energy is calculated as a difference from the same line in a gas, and put on an absolute scale by the measured O 1s at 539.9 eV in H₂O (as given in Huang, J. Chem. Theory Comput., 20, 7990, 2024). A shift uses no measured value. The valence edge of amorphous ZrO₂ is its bulk's, at the layer's middle in the clean stack, in each functional's own bands, and a crystal's includes spin–orbit coupling. Its distance from this cell's last filled level is our DFT code's, with r²SCAN's for PBEsol. A measurement from the Fermi level is higher by that level's height over the edge. An IAO charge is an atom's charge in our DFT code's intrinsic atomic orbitals, in HSE06, without the hole. Atoms keep their numbers in the clean stack. A depth counts from the plane that divides two layers, which an interface's own atoms can lie on either side of. Interface 1 is amorphous ZrO₂ under amorphous SiO₂. Interface 2 is amorphous ZrO₂ over amorphous SiO₂. Added atoms follow the last. A change is an atom's binding energy with the defect, less its own in the clean stack. Places in Å count from the defect's centre, with z across the layers. In the model of the images the defect is three Gaussian charges of either sign, at that centre and 4 Å above and below it, which add up to its own and are fitted to the far atoms' levels.", "mean_lines_of_the_clean_stack": [{"line": "Zr 3d", "layer": "amorphous ZrO₂", "inner_atoms": 24, "of_which_a_hole_counts_in_the_mean": 3, "shift_eV": "the zero", "Zr 3d binding energy from the valence edge of amorphous ZrO₂, less that of gaseous ZrF₄ from the vacuum, eV": {"HSE06": -11.93, "r²SCAN": -11.14, "PBEsol": -10.85}, "standard_deviation_of_their_initial_state_shifts_in_PBEsol_eV": 0.24, "slope_of_the_layer's_initial_state_shifts_along_z_in_PBEsol_eV_per_nm": -0.21, "part of the line that is screening by the other layers, in the continuum model, eV": 0.05}, {"line": "O 1s", "layer": "amorphous ZrO₂", "inner_atoms": 40, "of_which_a_hole_counts_in_the_mean": 3, "shift_eV": "the zero", "O 1s binding energy from the valence edge of amorphous ZrO₂, eV": {"HSE06": 527.33, "r²SCAN": 528.03, "PBEsol": 528.45}, "standard_deviation_of_their_initial_state_shifts_in_PBEsol_eV": 0.23, "slope_of_the_layer's_initial_state_shifts_along_z_in_PBEsol_eV_per_nm": -0.21, "part of the line that is screening by the other layers, in the continuum model, eV": 0.06}, {"line": "O 1s", "layer": "amorphous SiO₂", "inner_atoms": 34, "of_which_a_hole_counts_in_the_mean": 3, "shift_eV": {"HSE06": 1.91, "r²SCAN": 1.99, "PBEsol": 1.88}, "O 1s binding energy from the valence edge of amorphous ZrO₂, eV": {"HSE06": 529.24, "r²SCAN": 530.02, "PBEsol": 530.33}, "standard_deviation_of_their_initial_state_shifts_in_PBEsol_eV": 0.18, "slope_of_the_layer's_initial_state_shifts_along_z_in_PBEsol_eV_per_nm": -0.13, "part of the line that is screening by the other layers, in the continuum model, eV": -0.1}], "the_same_atoms_in_the_clean_stack": [{"atom": "Zr24", "place": "0.8 Å into the amorphous ZrO₂ from interface 1", "bonds_angstrom": {"O72": 1.959, "O222": 2.026, "O162": 2.077, "O80": 2.112, "O191": 2.116, "O195": 2.326}, "iao_charge": 1.67, "Zr 3d shift, eV": {"HSE06": 0.05, "r²SCAN": 0.05, "PBEsol": 0.04}, "parts_of_PBEsol's_shift_eV": {"initial_state": -0.18, "final_state": 0.22}}, {"atom": "O161", "place": "0.1 Å into the amorphous ZrO₂ from interface 1", "bonds_angstrom": {"Si126": 1.607, "Zr23": 1.948}, "bond_angles_degrees": [160], "iao_charge": -0.85, "O 1s shift, eV": {"HSE06": 0.11, "r²SCAN": 0.18, "PBEsol": 0.12}, "parts_of_PBEsol's_shift_eV": {"initial_state": -0.59, "final_state": 0.71}}, {"atom": "O210", "place": "1.2 Å into the amorphous ZrO₂ from interface 1", "bonds_angstrom": {"Zr36": 1.931, "Zr1": 1.94}, "bond_angles_degrees": [157], "iao_charge": -0.73, "O 1s shift, eV": {"HSE06": -0.47, "r²SCAN": -0.4, "PBEsol": -0.43}, "parts_of_PBEsol's_shift_eV": {"initial_state": -0.52, "final_state": 0.09}}, {"atom": "O222", "place": "1.2 Å into the amorphous ZrO₂ from interface 1", "bonds_angstrom": {"Zr24": 2.026, "Zr40": 2.05, "Zr20": 2.14}, "bond_angles_degrees": [106, 115, 135], "iao_charge": -0.76, "O 1s shift, eV": {"HSE06": 0.11, "r²SCAN": 0.1, "PBEsol": 0.1}, "parts_of_PBEsol's_shift_eV": {"initial_state": -0.03, "final_state": 0.13}}], "with_the_defect": [{"charge": "+2", "net_spin_moment_mu_B": 0, "Fermi levels at which our DFT code's HSE06 has it lowest of the charges that stayed at the defect, in eV over the valence edge of amorphous ZrO₂ where that layer comes nearest, in a gap of 5.06 eV": [0.0, 4.42], "place": "2.8 Å into the amorphous ZrO₂ from interface 1", "new_bonds_angstrom": {"Zr3–O44": 2.36, "Zr3–O210": 2.09, "Zr3–O222": 2.03, "Zr6–O79": 2.14, "Zr10–O72": 2.13, "Zr14–O171": 2.32, "Zr24–O77": 2.46, "Zr24–O161": 2.32, "Zr35–O120": 2.07, "Zr36–O179": 2.1, "Zr40–O209": 2.33}, "broken_bonds_angstrom": {"Zr1–O79": 3.22, "Zr3–O109": 3.11, "Zr3–O120": 3.73, "Zr9–O204": 3.08, "Zr10–O220": 2.97, "Zr11–O69": 3.13, "Zr12–O194": 2.92, "Zr17–O78": 3.84, "Zr35–O43": 3.31, "Zr36–O162": 4.6, "Zr40–O207": 3.4, "Zr40–O222": 3.84}, "atoms_with_a_hole": [{"atom": "Zr24", "which": "2.7 Å from the defect's centre", "place": "0.9 Å into the amorphous ZrO₂ from interface 1", "bonds_angstrom": {"O162": 1.958, "O195": 2.092, "O222": 2.107, "O191": 2.147, "O72": 2.206, "O161": 2.325, "O77": 2.462}, "iao_charge": 1.66, "Zr 3d shift, eV": {"HSE06": 0.9, "r²SCAN": 0.86, "PBEsol": 0.79}, "parts_of_PBEsol's_shift_eV": {"initial_state": 0.68, "final_state": 0.11}, "change_eV": {"HSE06": 0.85, "r²SCAN": 0.81, "PBEsol": 0.74}, "parts_of_PBEsol's_change_eV": {"initial_state": 0.86, "final_state": -0.12}}, {"atom": "O161", "which": "4.8 Å from the defect's centre", "place": "0.1 Å into the amorphous ZrO₂ from interface 1", "bonds_angstrom": {"Si126": 1.633, "Zr23": 2.172, "Zr24": 2.325}, "bond_angles_degrees": [95, 103, 158], "iao_charge": -0.91, "O 1s shift, eV": {"HSE06": 1.29, "r²SCAN": 1.27, "PBEsol": 1.15}, "parts_of_PBEsol's_shift_eV": {"initial_state": 0.48, "final_state": 0.67}, "change_eV": {"HSE06": 1.18, "r²SCAN": 1.08, "PBEsol": 1.03}, "parts_of_PBEsol's_change_eV": {"initial_state": 1.07, "final_state": -0.04}}, {"atom": "O210", "which": "3.3 Å from the defect's centre", "place": "1.6 Å into the amorphous ZrO₂ from interface 1", "bonds_angstrom": {"Zr1": 1.964, "Zr3": 2.09, "Zr36": 2.177}, "bond_angles_degrees": [93, 126, 140], "iao_charge": -0.77, "O 1s shift, eV": {"HSE06": 0.59, "r²SCAN": 0.57, "PBEsol": 0.53}, "parts_of_PBEsol's_shift_eV": {"initial_state": 0.39, "final_state": 0.14}, "change_eV": {"HSE06": 1.06, "r²SCAN": 0.97, "PBEsol": 0.97}, "parts_of_PBEsol's_change_eV": {"initial_state": 0.91, "final_state": 0.06}}, {"atom": "O222", "which": "1.6 Å from the defect's centre", "place": "1.9 Å into the amorphous ZrO₂ from interface 1", "bonds_angstrom": {"Zr3": 2.032, "Zr24": 2.107, "Zr20": 2.218}, "bond_angles_degrees": [108, 121, 127], "iao_charge": -0.8, "O 1s shift, eV": {"HSE06": 0.5, "r²SCAN": 0.5, "PBEsol": 0.45}, "parts_of_PBEsol's_shift_eV": {"initial_state": 0.45, "final_state": 0.0}, "change_eV": {"HSE06": 0.39, "r²SCAN": 0.39, "PBEsol": 0.35}, "parts_of_PBEsol's_change_eV": {"initial_state": 0.48, "final_state": -0.13}}], "near_atoms_angstrom": {"O79": [-1.11, -0.89, -0.62], "O222": [0.62, 1.21, 0.83], "Zr3": [-1.34, 0.84, 0.42], "Zr6": [0.66, -2.1, -0.63], "O191": [0.56, -1.67, 1.59], "O107": [1.48, -0.69, -1.85], "Zr24": [1.94, -0.05, 1.88], "O109": [0.22, 2.45, -1.74], "O195": [2.95, 0.92, 0.33], "O78": [-2.43, 1.82, -0.89], "Zr20": [1.83, 2.56, -0.44], "O44": [-1.42, 0.74, 2.77], "O77": [2.72, -1.71, 0.24], "O210": [-3.1, 0.01, 1.16], "O120": [-0.96, 0.06, -3.21], "Zr38": [0.98, 0.89, -3.24], "Zr35": [-2.04, -1.54, -2.44], "O161": [3.77, -1.27, 2.63]}, "PBEsol's initial-state changes of the near atoms' lines, with no hole, eV": {"O79 1s": 0.46, "O222 1s": 0.48, "Zr3 3d": 0.26, "Zr6 3d": 0.06, "O191 1s": 0.78, "O107 1s": 0.41, "Zr24 3d": 0.86, "O109 1s": -0.09, "O195 1s": 0.48, "O78 1s": 0.28, "Zr20 3d": 0.2, "O44 1s": 0.85, "O77 1s": 0.59, "O210 1s": 0.91, "O120 1s": 0.1, "Zr38 3d": 0.3, "Zr35 3d": 0.51}}, {"charge": "+1", "net_spin_moment_mu_B": 1, "hirshfeld_spins_in_dft's_HSE06": {"Zr23": 0.24, "Zr24": 0.45}, "Fermi levels at which our DFT code's HSE06 has it lowest of the charges that stayed at the defect, in eV over the valence edge of amorphous ZrO₂ where that layer comes nearest, in a gap of 5.06 eV": [4.43, 4.66], "place": "2.8 Å into the amorphous ZrO₂ from interface 1", "new_bonds_angstrom": {"Zr3–O44": 2.29, "Zr3–O210": 2.12, "Zr3–O222": 1.99, "Zr6–O79": 2.12, "Zr10–O72": 2.11, "Zr14–O171": 2.35, "Zr24–O77": 2.37, "Zr24–O161": 2.23, "Zr35–O120": 2.06, "Zr36–O179": 2.0, "Zr40–O209": 2.35}, "broken_bonds_angstrom": {"Zr1–O79": 3.24, "Zr3–O109": 3.14, "Zr3–O120": 3.79, "Zr10–O179": 3.27, "Zr17–O78": 3.78, "Zr35–O43": 3.31, "Zr36–O162": 4.62, "Zr40–O207": 3.38, "Zr40–O222": 3.83}, "atoms_with_a_hole": [{"atom": "Zr24", "which": "2.9 Å from the defect's centre", "place": "0.9 Å into the amorphous ZrO₂ from interface 1", "bonds_angstrom": {"O162": 1.984, "O195": 2.147, "O161": 2.231, "O191": 2.248, "O72": 2.366, "O77": 2.367, "O222": 2.393}, "iao_charge": 1.45, "Zr 3d shift, eV": {"HSE06": -1.13, "r²SCAN": -0.88, "PBEsol": -0.62}, "parts_of_PBEsol's_shift_eV": {"initial_state": -0.03, "final_state": -0.59}, "change_eV": {"HSE06": -1.18, "r²SCAN": -0.94, "PBEsol": -0.66}, "parts_of_PBEsol's_change_eV": {"initial_state": 0.15, "final_state": -0.81}}, {"atom": "O161", "which": "4.9 Å from the defect's centre", "place": "0.1 Å into the amorphous ZrO₂ from interface 1", "bonds_angstrom": {"Si126": 1.642, "Zr23": 2.127, "Zr24": 2.231}, "bond_angles_degrees": [94, 99, 164], "iao_charge": -0.86, "O 1s shift, eV": {"HSE06": 0.96, "r²SCAN": 0.97, "PBEsol": 0.93}, "parts_of_PBEsol's_shift_eV": {"initial_state": 0.38, "final_state": 0.55}, "change_eV": {"HSE06": 0.85, "r²SCAN": 0.79, "PBEsol": 0.81}, "parts_of_PBEsol's_change_eV": {"initial_state": 0.97, "final_state": -0.16}}, {"atom": "O210", "which": "3.3 Å from the defect's centre", "place": "1.5 Å into the amorphous ZrO₂ from interface 1", "bonds_angstrom": {"Zr1": 1.963, "Zr3": 2.116, "Zr36": 2.178}, "bond_angles_degrees": [93, 127, 138], "iao_charge": -0.78, "O 1s shift, eV": {"HSE06": 0.17, "r²SCAN": 0.17, "PBEsol": 0.14}, "parts_of_PBEsol's_shift_eV": {"initial_state": 0.03, "final_state": 0.11}, "change_eV": {"HSE06": 0.65, "r²SCAN": 0.57, "PBEsol": 0.58}, "parts_of_PBEsol's_change_eV": {"initial_state": 0.55, "final_state": 0.03}}, {"atom": "O222", "which": "1.6 Å from the defect's centre", "place": "2.0 Å into the amorphous ZrO₂ from interface 1", "bonds_angstrom": {"Zr3": 1.995, "Zr20": 2.097, "Zr24": 2.393}, "bond_angles_degrees": [107, 125, 125], "iao_charge": -0.81, "O 1s shift, eV": {"HSE06": -0.3, "r²SCAN": -0.23, "PBEsol": -0.2}, "parts_of_PBEsol's_shift_eV": {"initial_state": -0.11, "final_state": -0.09}, "change_eV": {"HSE06": -0.41, "r²SCAN": -0.33, "PBEsol": -0.3}, "parts_of_PBEsol's_change_eV": {"initial_state": -0.08, "final_state": -0.22}}], "near_atoms_angstrom": {"O79": [-1.12, -0.88, -0.64], "O222": [0.64, 1.23, 0.74], "Zr3": [-1.3, 0.83, 0.46], "Zr6": [0.63, -2.07, -0.62], "O191": [0.51, -1.68, 1.54], "O107": [1.43, -0.69, -1.91], "Zr24": [2.17, -0.2, 1.89], "O109": [0.2, 2.45, -1.77], "O195": [2.98, 0.92, 0.25], "Zr20": [1.78, 2.54, -0.43], "O44": [-1.33, 0.74, 2.76], "O78": [-2.48, 1.75, -0.85], "O77": [2.72, -1.7, 0.14], "O210": [-3.07, -0.06, 1.21], "O120": [-0.99, 0.07, -3.23], "Zr38": [0.96, 0.91, -3.26], "Zr35": [-2.05, -1.51, -2.43], "O161": [3.97, -1.28, 2.65]}, "PBEsol's initial-state changes of the near atoms' lines, with no hole, eV": {"O79 1s": 0.21, "O222 1s": -0.08, "Zr3 3d": -0.11, "Zr6 3d": -0.2, "O191 1s": 0.42, "O107 1s": 0.2, "Zr24 3d": 0.15, "O109 1s": -0.26, "O195 1s": 0.21, "Zr20 3d": -0.05, "O44 1s": 0.65, "O78 1s": -0.01, "O77 1s": 0.53, "O210 1s": 0.55, "O120 1s": -0.03, "Zr38 3d": 0.05, "Zr35 3d": 0.29}}, {"charge": "0", "net_spin_moment_mu_B": 0, "Fermi levels at which our DFT code's HSE06 has it lowest of the charges that stayed at the defect, in eV over the valence edge of amorphous ZrO₂ where that layer comes nearest, in a gap of 5.06 eV": [4.67, 5.06], "place": "2.8 Å into the amorphous ZrO₂ from interface 1", "new_bonds_angstrom": {"Zr3–O44": 2.29, "Zr3–O210": 2.13, "Zr3–O222": 1.97, "Zr6–O79": 2.13, "Zr10–O72": 2.09, "Zr14–O171": 2.35, "Zr24–O77": 2.33, "Zr24–O161": 2.19, "Zr35–O120": 2.07, "Zr36–O179": 1.99, "Zr40–O209": 2.36}, "broken_bonds_angstrom": {"Zr1–O79": 3.25, "Zr3–O109": 3.2, "Zr3–O120": 3.81, "Zr10–O179": 3.38, "Zr17–O78": 3.77, "Zr35–O43": 3.27, "Zr36–O162": 4.65, "Zr40–O207": 3.42, "Zr40–O222": 3.8}, "atoms_with_a_hole": [{"atom": "Zr24", "which": "3.0 Å from the defect's centre", "place": "0.8 Å into the amorphous ZrO₂ from interface 1", "bonds_angstrom": {"O162": 2.011, "O161": 2.189, "O195": 2.194, "O191": 2.272, "O77": 2.334, "O72": 2.439, "O222": 2.604}, "iao_charge": 1.28, "Zr 3d shift, eV": {"HSE06": -2.15, "r²SCAN": -1.82, "PBEsol": -1.53}, "parts_of_PBEsol's_shift_eV": {"initial_state": -0.78, "final_state": -0.75}, "change_eV": {"HSE06": -2.21, "r²SCAN": -1.87, "PBEsol": -1.57}, "parts_of_PBEsol's_change_eV": {"initial_state": -0.6, "final_state": -0.97}}, {"atom": "O161", "which": "5.0 Å from the defect's centre", "place": "0.1 Å into the amorphous ZrO₂ from interface 1", "bonds_angstrom": {"Si126": 1.634, "Zr23": 2.124, "Zr24": 2.189}, "bond_angles_degrees": [88, 101, 169], "iao_charge": -0.84, "O 1s shift, eV": {"HSE06": 0.61, "r²SCAN": 0.68, "PBEsol": 0.69}, "parts_of_PBEsol's_shift_eV": {"initial_state": 0.19, "final_state": 0.5}, "change_eV": {"HSE06": 0.5, "r²SCAN": 0.5, "PBEsol": 0.57}, "parts_of_PBEsol's_change_eV": {"initial_state": 0.78, "final_state": -0.21}}, {"atom": "O210", "which": "3.3 Å from the defect's centre", "place": "1.5 Å into the amorphous ZrO₂ from interface 1", "bonds_angstrom": {"Zr1": 1.967, "Zr3": 2.126, "Zr36": 2.172}, "bond_angles_degrees": [93, 126, 139], "iao_charge": -0.79, "O 1s shift, eV": {"HSE06": -0.04, "r²SCAN": -0.04, "PBEsol": -0.06}, "parts_of_PBEsol's_shift_eV": {"initial_state": -0.17, "final_state": 0.11}, "change_eV": {"HSE06": 0.43, "r²SCAN": 0.36, "PBEsol": 0.38}, "parts_of_PBEsol's_change_eV": {"initial_state": 0.35, "final_state": 0.03}}, {"atom": "O222", "which": "1.5 Å from the defect's centre", "place": "2.1 Å into the amorphous ZrO₂ from interface 1", "bonds_angstrom": {"Zr3": 1.972, "Zr20": 2.041, "Zr24": 2.604}, "bond_angles_degrees": [106, 121, 130], "iao_charge": -0.79, "O 1s shift, eV": {"HSE06": -0.58, "r²SCAN": -0.51, "PBEsol": -0.49}, "parts_of_PBEsol's_shift_eV": {"initial_state": -0.41, "final_state": -0.08}, "change_eV": {"HSE06": -0.69, "r²SCAN": -0.61, "PBEsol": -0.59}, "parts_of_PBEsol's_change_eV": {"initial_state": -0.39, "final_state": -0.2}}], "near_atoms_angstrom": {"O222": [0.6, 1.25, 0.68], "O79": [-1.14, -0.88, -0.66], "Zr3": [-1.31, 0.81, 0.47], "Zr6": [0.63, -2.07, -0.62], "O191": [0.46, -1.68, 1.51], "O107": [1.4, -0.67, -1.94], "Zr24": [2.25, -0.35, 1.91], "O109": [0.2, 2.47, -1.81], "Zr20": [1.77, 2.52, -0.42], "O195": [2.97, 0.91, 0.26], "O44": [-1.31, 0.75, 2.76], "O78": [-2.48, 1.75, -0.83], "O77": [2.7, -1.71, 0.07], "O210": [-3.08, -0.08, 1.24], "O120": [-1.01, 0.07, -3.25], "Zr38": [0.93, 0.92, -3.26], "Zr35": [-2.07, -1.51, -2.43], "O161": [4.06, -1.3, 2.68]}, "PBEsol's initial-state changes of the near atoms' lines, with no hole, eV": {"O222 1s": -0.39, "O79 1s": 0.01, "Zr3 3d": -0.36, "Zr6 3d": -0.5, "O191 1s": 0.14, "O107 1s": 0.0, "Zr24 3d": -0.6, "O109 1s": -0.44, "Zr20 3d": -0.28, "O195 1s": -0.02, "O44 1s": 0.45, "O78 1s": -0.17, "O77 1s": 0.31, "O210 1s": 0.35, "O120 1s": -0.18, "Zr38 3d": -0.15, "Zr35 3d": 0.12}}], "agreement_of_the_functionals_on_the_changes": {"margin": 0.1, "all methods": {"on_each_atom's_sign": {"agree": 12, "disagree": 0}, "on_each_pair's_order": {"agree": 60, "disagree": 0, "too_close_to_tell": 6}}, "r²SCAN against HSE06": {"on_each_atom's_sign": {"agree": 12, "disagree": 0}, "on_each_pair's_order": {"agree": 62, "disagree": 0, "too_close_to_tell": 4}, "mean_difference": 0.025, "mean_absolute_difference_as_percent_of_the_mean_size": 11.3, "mean_absolute_difference_in_changes_between_atoms_as_percent_of_their_mean_size": 13.1}, "PBEsol against HSE06": {"on_each_atom's_sign": {"agree": 12, "disagree": 0}, "on_each_pair's_order": {"agree": 60, "disagree": 0, "too_close_to_tell": 6}, "mean_difference": 0.0742, "mean_absolute_difference_as_percent_of_the_mean_size": 19.1, "mean_absolute_difference_in_changes_between_atoms_as_percent_of_their_mean_size": 22.5}}, "median minutes for one hole on 32 CPUs, with each functional starting from the last one's orbitals": {"PBEsol": 3.4, "r²SCAN": 4.4, "HSE06": 22.3}, "run_times": ["single points of the ground state in VASP, in PBEsol, then r²SCAN, then HSE06, 4 runs (224 to 225 atoms): 1,690 to 4,721 s each on 32 vCPUs (AMD EPYC, Intel Xeon).", "single points with a core hole in VASP, in PBEsol, then r²SCAN, then HSE06, 25 runs (224 to 225 atoms): 1,194 to 4,809 s each on 32 vCPUs (AMD EPYC, Intel Xeon).", "single points with a core hole in VASP, in PBEsol, then r²SCAN (224 atoms): 933 s on 32 vCPUs (AMD EPYC)."]}